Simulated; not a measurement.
{"formula": "C9H7N3O", "space_group": "C2/c", "property": "effective masses", "method": {"name": "r²SCAN+rVV10 without spin–orbit coupling or phonons, as the bare bands' conductivity masses, averaged over each edge's carriers at 300 K", "program": "The DFT code and BoltzTraP2 26.3.1"}, "notes": ["A carrier's mass is the harmonic mean over directions.", "The distance to the next band is the least at one k-point, among the states within 0.1 eV of the edge.", "A density-of-states mass gives the effective density of states at 300 K, and can lie under the conductivity mass where a band isn't parabolic.", "Values are capped at 50 mₑ. A heavier mass is only rough, and the interpolation's noise can make it far too light.", "Coordinates of k are in the reciprocal axes of the conventional cell.", "The remaining notes are on the crystal's structure and ground state.", "In a crystal of molecules, the gap in r²SCAN+rVV10 was typically 35 to 45% narrower than by G₀W₀ in our tests."], "caution": "Some of these results are doubtful; see the notes after them.", "values": {"electron_mass_mₑ": 4.7, "electron_masses_by_direction_mₑ": {"along a": 2.1, "along b": 12, "normal to the ab plane": 13}, "electron_density_of_states_mass_mₑ": 5.3, "effective_density_of_conduction_states_at_300_K_per_cm3": 3.1e+20, "conduction_bottom_at": "zone-boundary point k = (1, 0, 0)", "distance_to_the_next_conduction_band_eV": 0.0, "hole_mass_mₑ": 26, "hole_masses_by_direction_mₑ": {"at 3° from c": 12, "at 3° from the normal to the bc plane": "over 50", "along b": "over 50"}, "hole_density_of_states_mass_mₑ": 15, "effective_density_of_valence_states_at_300_K_per_cm3": 1.5e+21, "valence_top_at": "near k = (0.67, 0, −0.44)", "distance_to_the_next_valence_band_eV": 0.0}, "structure": {"cell": {"a": 20.515, "b": 6.821, "c": 12.095, "beta": 116.53}, "sites": [["C", "8f", 0.0818, 0.1162, 0.2051], ["C", "8f", 0.1027, 0.1541, 0.1124], ["C", "8f", 0.1068, 0.3919, 0.7851], ["C", "8f", 0.1377, 0.3557, 0.5918], ["C", "8f", 0.1344, 0.0791, 0.3252], ["C", "8f", 0.1758, 0.155, 0.1393], ["C", "8f", 0.1939, 0.3793, 0.7147], ["C", "8f", 0.2079, 0.081, 0.3532], ["C", "8f", 0.2291, 0.1186, 0.26], ["H", "8f", 0.0008, 0.3919, 0.6453], ["H", "8f", 0.0244, 0.117, 0.1827], ["H", "8f", 0.062, 0.1859, 0.0195], ["H", "8f", 0.1182, 0.0453, 0.3969], ["H", "8f", 0.1488, 0.3379, 0.5132], ["H", "8f", 0.1924, 0.1882, 0.0679], ["H", "8f", 0.2479, 0.0464, 0.4467], ["O", "8f", 0.0874, 0.3941, 0.8684], ["N", "8f", 0.0551, 0.3835, 0.6634], ["N", "8f", 0.0691, 0.361, 0.5674], ["N", "8f", 0.1782, 0.6021, 0.3085]], "relaxed_in": "r²SCAN+rVV10", "starting_structure": "a measured one from the Crystallography Open Database"}, "ground_state": {"method": "r²SCAN+rVV10", "program": "dft", "energy_above_hull_meV_per_atom": 250, "magnetic_order": "none"}, "notes_on_the_results": {"notes": ["Holes, whose edge lies at a point near k = (0.67, 0, −0.44): 11.7 mₑ at 3° from c, 53 at 3° from the normal to the bc plane and 79 along b, with a harmonic mean of 25.6. Their density-of-states mass, with all bands and valleys, is 15.4 mₑ. At the edge's own wavevector, the next band lies 0.02 eV lower. Among the states within 0.1 eV of the edge, that vertical distance falls to zero.", "HSE06 puts the valence top at zone-boundary point k = (1, 0, 0), so the holes' masses may differ from these."], "on_the_method": {"known_error": "We have no test on crystals of molecules or on bands as narrow as its electrons' and holes', whose masses depend strongly on the functional, and whose real carriers often hop as small polarons."}}, "run_times": {"this_property": ["r²SCAN+rVV10 single point with band energies, 6 runs (80 atoms, 16 k-points): from 17 s (bands at 1 k-point) to 2.1 min (bands at 320 k-points) on 16 vCPUs (Intel Xeon), summing to 6.9 min.", "BoltzTraP2, band interpolation and Boltzmann transport (80 atoms, 14 bands, 402 irreducible k-points): 8 s on 4 vCPUs (Intel Xeon).", "Together these used 1.8 vCPU-hours."]}}